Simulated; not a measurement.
{"formula": "InNbO4", "space_group": "P2/c", "property": "the elastic constants, and the bulk, shear and Young's moduli", "method": {"name": "small strains, starting from the crystal as relaxed in vdW-DF3-opt2", "program": "VASP 6.6.1", "run_in": "vdW-DF3-opt2", "as_run": ["VASP strained the relaxed crystal, in vdW-DF3-opt2."], "in_general": "The cell is strained slightly along each independent direction, its atoms are relaxed, and the elastic constants are read from the stresses, in the ground state's own method and magnetic order. The moduli are Hill's means for a dense polycrystal at 0 K. They say how a perfect crystal gives at first, and nothing of when it yields or breaks. Our DFT code, VASP or ABINIT gives the forces and stresses, and our own scripts fit the constants to them. Outside our DFT code they also relax the atoms, and they correct VASP's stress for its cutoff."}, "notes": ["VASP strained the relaxed crystal, in vdW-DF3-opt2."], "values": {"bulk_modulus_in_GPa": 169, "shear_modulus_in_GPa": 64, "Young's_modulus_in_GPa": 170}, "structure": {"cell": {"a": 4.864, "b": 5.821, "c": 5.168, "beta": 91.01}, "sites": [["In", "2e", 0, 0.1813, 0.25], ["Nb", "2f", 0.5, 0.6772, 0.25], ["O", "4g", 0.2412, 0.1184, 0.5988], ["O", "4g", 0.2849, 0.3985, 0.0617]], "relaxed_in": "vdW-DF3-opt2", "starting_structure": "a measured one from the Crystallography Open Database"}, "notes_on_the_results": {"notes": ["Elastic constants in GPa (atoms relaxed under strains of about 1%, x along a and y in the plane of a and b): C₁₁ = 245, C₁₂ = 143, C₁₃ = 142, C₂₂ = 233, C₂₃ = 105, C₃₃ = 272, C₄₄ = 66.9, C₅₅ = 86.2, C₆₆ = 58.4, C₁₅ = 1.3, C₂₅ = −8.9, C₃₅ = 18.1, C₄₆ = −12.5.", "A polycrystal, by Hill's mean: bulk modulus 169 GPa, shear modulus 63.9 GPa, Young's modulus 170 GPa, Poisson's ratio 0.33."]}, "run_times": {"this_calculation": ["The learned potential PET-OMat, finite-difference Hessian to precondition DFT's relaxation, 9 runs (12 atoms): 9 to 11 s each on 4 vCPUs (AMD EPYC), summing to 93 s.", "VASP, vdW-DF3-opt2 relaxation in a fixed cell for the elastic constants, 9 runs (12 atoms, 128 k-points): from 3.7 min (2 steps) to 9.0 min (4 steps) on 16 vCPUs, summing to 57 min.", "Together these used 15 vCPU-hours."]}}